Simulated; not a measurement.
{"kind": "the pinning of a ferroelectric domain wall by a point defect", "material": "HfO₂", "phase": "the polar orthorhombic phase (Pca2₁), with its long axis a, its polar and spacer layers of oxygen stacked along b, and its polar axis c. Its non-polar parent is taken as the cubic fluorite", "condition": "on its own relaxed lattice", "wall": "180° wall on (100), with the tetragonal pattern kept and the polar layers in register", "domains": "B is A under the operation (−a,b,−c) about a cation's site of the cubic fluorite. The tetragonal pattern is the oxygen columns' alternating shift along a.", "route": "As the wall moves, each oxygen stays within its own tetrahedron of cations.", "defect": "N in place of O, with a charge of −1", "site": "at (0.25, 0.75, 0.25) of the non-polar parent's cell. The oxygen's site has 3 cation neighbours in A and 3 in B", "method": "Plane-wave PAW DFT at 0 K, with no applied field and no zero-point energy, in our DFT code, whose builds are named with the runs below. The main method is r²SCAN+rVV10, on whose forces the structures were relaxed. The periodic cell has 192 sites and two walls, and is 42 Å long. Its vectors are held at the clean cell's, midway through a step. The defect repeats every 7.1 Å along the wall, one to 51 Å², and every energy is for that area. A uniform background balances its charge, with no correction. Its images make a charged sheet, whose field can attract a wall that is more polarisable than a domain. One wall was put at 6 places, 2.6 Å apart. At each, the defect began on its own site, wherever the switching had carried that, and its diffusion wasn't searched. Deep in a domain the defect lies 10.5 Å or more from either wall. Each time DFT relaxed it, the learned potential PET-MAD then relaxed 11 shaken copies, and DFT tried the lowest other forms that it found, and those from the wall's other places, if any. PET-MAD also relaxed up to 12 starts each time with one nearby oxygen moved by about 1 Å. DFT tried up to three low forms from those, and any like forms from the other places, short of a hop, which lowered none of the structures. Switching carries the defect along, and a wall that leaves it behind wasn't calculated. A wall's stated distance leaves out any slide or lean of under a fifth of a step. At its lowest place, the host's moves and any empty site count from a clean cell whose wall lies only about there, which can shift them by 0.1 Å or more. A climbing elastic band joins each place to the next. It began on the clean wall's path, and on another too where PET-MAD found a lower one from other orders of the moving rows. The values in r²SCAN, PBEsol, LDA and HSE06 are single points on the main method's structures, stretched to each one's own lattice, which tend to agree better than separate relaxations would. Our DFT code's energies are on a shifted 2×2×1 k-mesh, at a cutoff of 540 eV (510 in HSE06). Its search for lower electronic states was on for each of those points, which were closed shells, without spin.", "numerical_checks": "For 55 cases in AlN, GaN and ZnO, a cell of 1.5 or 2 times the area, with longer columns, changed 54 bindings by 0.012 eV on average (7% of their mean size, and 0.15 eV at most, though some under 0.04 eV rose by half or more), and one by 0.22 eV, or 46% (GaN's N vacancy with a charge of +3, which took another form in the wider cell). But the barrier through the defect, less the clean wall's, fell in 46 of the 47 that have one, on average by about 100% of its mean size, and in nine enough to change its sign. For three defects in PbTiO₃, at 2.25 times the area, those two changes were 27% and 87%. For six at HfO₂'s Pbca wall, at twice the area, they were 7% and 104%, and for a charged vacancy the second changed sign. At another of HfO₂'s (010) walls three bindings fell by 8 to 38%, most for a charged vacancy that had held the wall partway through a step. So barriers, and such bindings, hold only for the cell that is named. Other walls of fluorites, and the niobates, hadn't been compared so. In 16 cases VASP's bindings on the same structures differed by 4% on average. Three times as many shaken copies changed none of 15 defects in AlN, HfO₂ and PbTiO₃ by over 1 meV, but shakes can miss a lower form altogether. Only fluorites can have had such starts, and the method says if they did. ", "series": ["The 180° wall on (100), with the tetragonal pattern kept and the polar layers in register, moving so that each oxygen stays within its own tetrahedron of cations, in HfO₂, on its own relaxed lattice, with a defect at (0.25, 0.75, 0.25) of the non-polar parent's cell, in a supercell of 192 sites, changing the defect", "The 180° wall on (100), with the tetragonal pattern kept and the polar layers in register, moving so that each oxygen stays within its own tetrahedron of cations, with N in place of O, with a charge of −1, at (0.25, 0.75, 0.25) of the non-polar parent's cell, in a supercell of 192 sites, changing the crystal"], "lab_check": "No measured wall energy, barrier or binding energy was found for HfO₂ or ZrO₂, so these values are unchecked. Of the first twelve 180° walls calculated in Hf₀.₅Zr₀.₅O₂, the main method's lowest is the one that is locally Pbca, which is the one that has been imaged (PMC8814215). That is a weak test, since earlier calculations agree. A preprint's line scans find more La at two of HfO₂'s walls than in the domains (arXiv:2603.15041), and our mark, set beforehand, was that La paired with a vacancy binds by over 0.05 eV at more than half of the walls. It does so at four of the six that were calculated, one of them by only 0.07 eV, and the other two give no binding, since the vacancy hops. That too is weak, as it tests only a sign, and our rule for telling a hop was settled after those runs.", "doubts": ["A free wall's step shifts one domain by 0.7 Å against the other. The fixed cell hinders that, which favours places midway through a step.", "Some of these results are doubtful; see the notes after them."], "frame": "The wall lies in the xy plane, with the domain A above it and B below, and a step moves it upwards, so that B grows. From the non-polar parent, A's cations are shifted against its anions towards +x, and B's towards −x, and at a 90° wall both towards +z as well. A row is a line of atoms along x.", "meanings": "The binding energy is how far the lowest of the wall's places lies below the defect deep in the domain that it prefers. It's about zero or negative for a defect that repels the wall. It's counted from the named site, and another may be far lower even in a domain. The highest climb is the largest rise from any place to a later one as the wall passes, where steps beyond those calculated are taken to have the clean barrier.", "binding_energy_eV": {"r²SCAN+rVV10": 0.071, "r²SCAN": 0.06, "PBEsol": 0.065, "LDA": 0.081, "HSE06": 0.073}, "energy_deep_in_B_less_that_deep_in_A_eV": {"r²SCAN+rVV10": 0.003, "r²SCAN": 0.002, "PBEsol": 0.003, "LDA": 0.004, "HSE06": 0.001}, "clean_wall's_barrier_eV": {"r²SCAN+rVV10": 0.308, "r²SCAN": 0.321, "PBEsol": 0.321, "LDA": 0.316, "HSE06": 0.337}, "barrier_of_the_step_through_the_defect_upwards_and_downwards_eV": {"r²SCAN+rVV10": [0.377, 0.23], "r²SCAN": [0.368, 0.242], "PBEsol": [0.368, 0.237], "LDA": [0.389, 0.233], "HSE06": [0.366, 0.234]}, "highest_climb_to_pass_the_defect_upwards_and_downwards_eV": {"r²SCAN+rVV10": [0.391, 0.379], "r²SCAN": [0.387, 0.381], "PBEsol": [0.396, 0.386], "LDA": [0.414, 0.397], "HSE06": [0.416, 0.41]}, "agreement": "The methods agree on the sign of the defect's binding energy to the wall, and span 26% of the largest value. The methods agree on the sign of the barrier of the step through the defect, as the mean of its two directions, less the clean wall's, and span 86% of the largest value. The methods agree on the sign of the highest climb to pass the defect, in the harder direction, less the clean wall's barrier, and span 33% of the largest value.", "as_the_wall_passes": {"states": ["defect deep in A", "wall 5.3 Å below the defect", "top of band 1", "wall 2.6 Å below the defect", "top of band 2", "wall 0.0 Å below the defect", "top of band 3", "wall 2.6 Å above the defect", "top of band 4", "wall 5.2 Å above the defect", "top of band 5", "wall 7.8 Å above the defect", "defect deep in B"], "energies_eV": {"r²SCAN+rVV10": [0.0, -0.017, 0.255, -0.032, 0.178, -0.071, 0.306, 0.075, 0.32, 0.005, 0.309, 0.008, 0.003], "r²SCAN": [0.0, -0.017, 0.268, -0.029, 0.186, -0.06, 0.308, 0.066, 0.328, -0.001, 0.319, 0.006, 0.002], "PBEsol": [0.0, -0.015, 0.271, -0.027, 0.193, -0.065, 0.302, 0.066, 0.33, 0.003, 0.321, 0.008, 0.003], "LDA": [0.0, -0.015, 0.266, -0.032, 0.191, -0.081, 0.308, 0.075, 0.333, 0.009, 0.32, 0.01, 0.004], "HSE06": [0.0, -0.017, 0.278, -0.031, 0.177, -0.073, 0.294, 0.059, 0.343, -0.001, 0.335, 0.006, 0.001]}}, "in_r²SCAN+rVV10": {"clean_wall_energy_mJ_per_m2": 276, "single_domain": {"lattice_Å": {"a": 5.231, "b": 5.018, "c": 5.043}, "change_of_polarisation_as_the_wall_passes_by_Berry_phases_µC_per_cm2": 108.0}, "deep_in_A": {"N in place of O": {"distances_to_the_nearest_counter_ions_Å": [2.0, 2.05, 2.08, 3.25], "Bader_charge": -1.7}, "furthest_move_of_a_host_atom": "Hf, by 0.08 Å"}, "deep_in_B": {"N in place of O": {"distances_to_the_nearest_counter_ions_Å": [2.0, 2.05, 2.07, 3.25], "Bader_charge": -1.7}, "furthest_move_of_a_host_atom": "Hf, by 0.08 Å"}, "at_the_lowest_of_the_wall's_places": {"N in place of O": {"distances_to_the_nearest_counter_ions_Å": [2.02, 2.06, 2.16, 2.57], "Bader_charge": -1.74}, "furthest_move_of_a_host_atom": "Hf, by 0.19 Å"}}, "from_the_last_filled_level_to_the_first_empty_one_on_the_k-mesh_deep_in_A_deep_in_B_and_at_the_lowest_place_eV": {"about": "The charged sheet bends the bands across this cell, which can narrow these by 1 eV or more, and in a squat cell its images can widen them. So they're neither the crystal's gap nor a lone defect's level.", "r²SCAN+rVV10": [3.16, 3.17, 3.41], "HSE06": [4.03, 4.04, 4.33], "with_the_walls_and_no_defect": {"r²SCAN+rVV10": 4.85, "HSE06": 6.02}}, "structure_in_r²SCAN+rVV10": {"about": "The atoms within 3.9 Å of the defect at the lowest of the wall's places, in Å from it.", "atoms": ["N 0.000 0.000 0.000", "Hf -1.014 1.381 1.077", "Hf 1.463 -1.247 0.743", "Hf 1.168 1.103 -1.440", "Hf -1.200 -1.474 -1.724", "O 0.081 -2.552 -0.471", "O 0.422 -0.480 -2.531", "O 0.090 2.601 -0.460", "O 2.590 -0.259 -0.829", "O -2.601 -0.329 -0.874", "O -0.233 0.350 2.865", "O 2.338 0.305 1.759", "O 0.252 -2.290 2.150", "O -2.687 0.311 1.749", "O -2.429 2.274 -0.252", "O 0.262 2.729 2.161", "O 2.632 2.287 -0.185", "O -2.411 -2.731 -0.185", "O -0.057 2.100 -3.067", "O 2.614 -2.744 -0.252", "Hf -3.521 -1.288 0.803"]}, "notes_on_the_results": {"doubts": ["The clean barrier in this cell is 12% below that of the same wall in its narrowest cell, for equal areas."]}, "run_times": ["r²SCAN+rVV10 relaxation of the unit cell in our DFT code, with starts or steps proposed by the learned potential PET-MAD, and its Berry phases (12 atoms): 73 s on 8 vCPUs (AMD EPYC).", "r²SCAN+rVV10 relaxations and elastic bands of a clean wall in our DFT code, with starts or steps proposed by the learned potential PET-MAD (96 atoms): 3,454 s on 8 vCPUs (AMD EPYC).", "r²SCAN+rVV10 single points in our DFT code, with a search for lower electronic states (96 atoms): 697 s on 8 vCPUs (AMD EPYC).", "r²SCAN+rVV10 relaxations and elastic bands of the clean wall in the defect's cell, in our DFT code, with starts or steps proposed by the learned potential PET-MAD (192 atoms): 2,606 s on 32 vCPUs (AMD EPYC).", "r²SCAN+rVV10 relaxations of the defect with the wall at one place, in our DFT code, with starts or steps proposed by the learned potential PET-MAD, 8 runs (192 atoms): 243 to 486 s each on 16 vCPUs (AMD EPYC).", "r²SCAN+rVV10 relaxations in our DFT code, where the defect's forms at the wall's places differed, from each other's: 6 s on 16 vCPUs (AMD EPYC).", "a search by the learned potential PET-MAD for forms of the defect with one anion moved far, and r²SCAN+rVV10 relaxations in our DFT code of any low ones, 8 runs: 124 to 255 s each on 16 vCPUs (AMD EPYC, Intel Xeon).", "r²SCAN+rVV10 elastic bands of one step of the wall, in our DFT code, with starts or steps proposed by the learned potential PET-MAD, 5 runs (192 atoms): 1,144 to 2,124 s each on 16 vCPUs (AMD EPYC, Intel Xeon).", "r²SCAN+rVV10 single points in our DFT code, with a search for lower electronic states, 2 runs (192 atoms): 1,169 to 2,824 s each on 16 vCPUs (AMD EPYC).", "r²SCAN relaxation of the unit cell in our DFT code, with starts or steps proposed by the learned potential PET-MAD, and its Berry phases (12 atoms): 61 s on 8 vCPUs (AMD EPYC).", "r²SCAN single points in our DFT code, with a search for lower electronic states, 2 runs (192 atoms): 1,146 to 2,849 s each on 16 vCPUs (AMD EPYC).", "PBEsol relaxation of the unit cell in our DFT code, with starts or steps proposed by the learned potential PET-MAD, and its Berry phases (12 atoms): 63 s on 8 vCPUs (AMD EPYC).", "PBEsol single points in our DFT code, with a search for lower electronic states, 2 runs (192 atoms): 296 to 894 s each on 16 vCPUs (AMD EPYC).", "LDA relaxation of the unit cell in our DFT code, with starts or steps proposed by the learned potential PET-MAD, and its Berry phases (12 atoms): 55 s on 8 vCPUs (AMD EPYC).", "LDA single points in our DFT code, with a search for lower electronic states, 2 runs (192 atoms): 282 to 1,462 s each on 16 vCPUs (AMD EPYC, AMD EPYC 9755).", "HSE06 relaxation of the unit cell in our DFT code, with starts or steps proposed by the learned potential PET-MAD (12 atoms): 63 s on 8 vCPUs (AMD EPYC).", "HSE06 single points in our DFT code, with a search for lower electronic states, 2 runs (192 atoms): 195 to 383 s each on one H100."]}